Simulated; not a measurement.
{"formula": "Y2Ir2Zn3", "space_group": "C2/m", "property": "plasma frequency and Fermi velocity", "method": {"name": "r²SCAN", "program": "The DFT code and BoltzTraP2 26.3.1", "known_error": "In our tests on 28 metals, its plasma frequencies missed the measured ones by 13% in the median and were mostly too high, most of all in the magnets Fe and FeSn, at 1.7 and 2.6 times the measured."}, "notes": ["BoltzTraP2 interpolated the bands from 3289 irreducible k-points. The sums over the Fermi surface are at 300 K, without spin–orbit coupling. The plasma frequency is Drude's, unscreened. All electrons are taken to have one mean free path λ, which isn't calculated. Correlations that make electrons heavier are left out."], "values": {"plasma_frequency_eV": 3.72, "rms_fermi_velocity_1e5_m_per_s": 4.66, "resistivity_times_mean_free_path_1e-16_ohm_m2": 17.4, "lowest_plasma_frequency_eV": 3.41, "highest_plasma_frequency_eV": 4.12, "resistivity_times_mean_free_path_along_best_axis_1e-16_ohm_m2": 14.6, "resistivity_times_mean_free_path_along_worst_axis_1e-16_ohm_m2": 20.6}, "structure": {"cell": {"a": 9.741, "b": 4.124, "c": 6.969, "beta": 112.33}, "sites": [["Y", "4i", 0.352, 0, 0.2269], ["Ir", "4i", 0.3632, 0, 0.8035], ["Zn", "2a", 0, 0, 0], ["Zn", "4i", 0.1387, 0, 0.4429]], "relaxed_in": "r²SCAN", "starting_structure": "a calculated one from the Alexandria database"}, "ground_state": {"method": "r²SCAN", "program": "dft", "energy_above_hull_meV_per_atom": 25, "magnetic_order": "none"}, "notes_on_the_results": {"notes": ["The plasma frequency is 4.12 eV along b, 3.59 at 14° from c and 3.41 at 14° from the normal to the bc plane, with a root mean square of 3.72. On their own k-mesh, these sums have 0.45 states per eV and atom at the Fermi level.", "The resistivity times λ is 14.6 × 10⁻¹⁶ Ω m² along b, 18.0 at 7° from c and 20.6 at 7° from the normal to the bc plane, with a harmonic mean of 17.4."]}, "run_times": {"this_property": ["r²SCAN single point with band energies, 8 runs (7 atoms, 400 k-points): from 11 s (bands at 164 k-points) to 24 s (bands at 1,645 k-points) on 16 vCPUs, summing to 2.0 min.", "BoltzTraP2, band interpolation and Boltzmann transport, 3 runs (7 atoms, 4 bands): from 5 s (164 irreducible k-points) to 9 s (1,171 irreducible k-points) on 4 vCPUs (AMD EPYC), summing to 20 s.", "BoltzTraP2, band interpolation and Boltzmann transport (7 atoms, 4 bands, 3,289 irreducible k-points): 34 s on 32 vCPUs (AMD EPYC).", "Together these used 52 vCPU-minutes."]}}